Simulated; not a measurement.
{"formula": "NdZn2", "space_group": "Imma", "property": "surface energy and work function", "of": {"face": "(1 0 1)", "terminations": ["Nd, with Nd at 0.30 Å beneath it as cut", "2 Zn, with 2 Zn at 1.29 Å beneath it as cut"]}, "method": {"name": "r²SCAN on a slab", "program": "our DFT code", "known_error": "In our r²SCAN tests, work functions were 0.2 eV too low on average and up to 0.7 (37 faces of 16 crystals), and five elements' mean surface energies within 21% of measurement; compounds' are untested."}, "notes": ["The surface stress is rough: in our test on one face of a metal, it went from 0.8 to 1.9 N/m with the mesh and the thickness.", "The cut breaks 36.9 Nd–Zn (3.10 to 3.36 Å), 6.2 Zn–Zn (2.61 Å) and 3.1 Nd–Nd (3.90 Å) bonds per nm², for the two new faces together.", "The slab's two sides differ, so its energy and stress are their means, and any pair of numbers is in the order of the terminations.", "The slab is bare and stoichiometric. A learned potential (PET-OMat) chose its cut and starting positions, from which r²SCAN relaxed it, with its middle held. A reconstruction may have been missed, and no other thickness was tried.", "The remaining notes are on the crystal's structure and ground state.", "Nd is calculated as trivalent, with its 4f electrons held in the core, so their moment and levels are left out. Its PAW file is pslibrary's, regenerated with an added f projector that was set by agreement with VASP."], "caution": "The crystal's structure or ground state is in some doubt; see the notes after the results.", "structure": {"cell": {"a": 4.572, "b": 7.437, "c": 7.453}, "sites": [["Nd", "4e", 0, 0.25, 0.0383], ["Zn", "8h", 0, 0.0561, 0.665]], "relaxed_in": "r²SCAN", "starting_structure": "a measured one from the Crystallography Open Database", "slab": {"atoms": 24, "thickness_A": 15.6, "surface_cell": {"a": 5.74, "b": 5.74, "gamma": 99.2}}}, "values": {"mean_surface_energy_J_per_m2": 1.26, "work_function_eV": [2.64, 3.79], "mean_tensile_surface_stress_averaged_over_directions_N_per_m": 0.2, "outer_atoms_move_out_from_slab_middle_A": [{"Nd": -0.19}, {"Zn": -0.32}]}, "ground_state": {"method": "r²SCAN", "program": "our DFT code", "energy_above_hull_meV_per_atom": 0, "magnetic_order_without_4f_moments": "none"}, "notes_on_the_results": {"notes": ["Another cut of this face gives 1.32 J/m².", "The remaining notes are on the crystal's structure and ground state.", "Learned potentials relaxed some other structures of this formula and put them higher, and DFT didn't calculate them, so one may still be lower."]}, "run_times": {"this_property": ["The learned potential PET-OMat, first guess at the structure, which DFT may not use (6 atoms): 12 s on 4 vCPUs (AMD EPYC).", "The learned potential PET-OMat, screening and relaxations of candidate slabs, 3 runs (at most 112 atoms): from 37 s (1 face) to 2.7 min (12 faces) on 16 vCPUs, summing to 4.1 min.", "Our DFT code, r²SCAN relaxation in a fixed cell, 4 runs (cell with vacuum): from 12 s (18 atoms, 64 k-points, 4 steps) to 73 s (24 atoms, 49 k-points, 5 steps) on 16 vCPUs, summing to 3.0 min.", "Our DFT code, r²SCAN single point, 7 runs: from 9 s (6 atoms, 1,700 k-points) to 80 s (24 atoms, 100 k-points, cell with vacuum) on 16 vCPUs, summing to 4.5 min.", "Together these used 3.1 vCPU-hours.", "These runs were for 4 cuts of its faces together."]}}